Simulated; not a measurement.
{"kind": "the pinning of a ferroelectric domain wall by a point defect", "material": "AlN", "phase": "wurtzite (P6₃mc), whose non-polar parent has flat hexagonal layers. That phase is assumed, and needn't be the stable one, nor switch in practice", "condition": "on its own relaxed lattice", "wall": "180° wall on (10-10), the zigzag inversion boundary IDB*", "defect": "Fe in place of Al, neutral", "site": "at (0.333, 0.667, 0) of the non-polar parent's cell", "method": "Plane-wave PAW DFT at 0 K, with no applied field and no zero-point energy, in our DFT code, whose builds are named with the runs below. The main method is r²SCAN+rVV10, on whose forces the structures were relaxed. The periodic cell has 216 sites and two walls, and is 24 Å long. Its vectors are held at the clean cell's, midway through a step. The defect repeats every 9.3 Å along the wall, one to 93 Å², and every energy is for that area. One wall was put at 4 places, 2.7 Å apart. At each, the defect began on its own site, wherever the switching had carried that, and its diffusion wasn't searched. Deep in a domain the defect lies 7.2 Å or more from either wall. Each time DFT relaxed it, the learned potential PET-MAD then relaxed 11 shaken copies, and DFT tried the lowest other forms that it found, and those from the wall's other places, if any. A wall's stated distance leaves out any slide or lean of under a fifth of a step. At its lowest place, the host's moves and any empty site count from a clean cell whose wall lies only about there, which can shift them by 0.1 Å or more. A climbing elastic band joins each place to the next. It began on the clean wall's path, and on another too where PET-MAD found a lower one from other orders of the moving rows. The wall was held flat, so that all the rows of atoms in one plane reverse together, and PET-MAD proposed the band's steps. A wall that moves row by row meets lower barriers. The values in r²SCAN, PBEsol, LDA and HSE06 are single points on the main method's structures, stretched to each one's own lattice, which tend to agree better than separate relaxations would. Our DFT code's energies are on a shifted 2×2×1 k-mesh, at a cutoff of 540 eV (510 in HSE06). Its search for lower electronic states was on for each of those points, and the defect's were spin-polarised.", "numerical_checks": "For 55 cases in AlN, GaN and ZnO, a cell of 1.5 or 2 times the area, with longer columns, changed 54 bindings by 0.012 eV on average (7% of their mean size, and 0.15 eV at most, though some under 0.04 eV rose by half or more), and one by 0.22 eV, or 46% (GaN's N vacancy with a charge of +3, which took another form in the wider cell). But the barrier through the defect, less the clean wall's, fell in 46 of the 47 that have one, on average by about 100% of its mean size, and in nine enough to change its sign. For three defects in PbTiO₃, at 2.25 times the area, those two changes were 27% and 87%. For six at HfO₂'s Pbca wall, at twice the area, they were 7% and 104%, and for a charged vacancy the second changed sign. At another of HfO₂'s (010) walls three bindings fell by 8 to 38%, most for a charged vacancy that had held the wall partway through a step. So barriers, and such bindings, hold only for the cell that is named. Other walls of fluorites, and the niobates, hadn't been compared so. In 16 cases VASP's bindings on the same structures differed by 4% on average. Three times as many shaken copies changed none of 15 defects in AlN, HfO₂ and PbTiO₃ by over 1 meV, but shakes can miss a lower form altogether. Only fluorites can have had such starts, and the method says if they did. ", "series": ["The 180° wall on (10-10), the zigzag inversion boundary IDB*, in AlN, on its own relaxed lattice, with a defect at (0.333, 0.667, 0) of the non-polar parent's cell, in a supercell of 216 sites, changing the defect"], "lab_check": "No measured barrier or binding energy was found, nor any directly measured wall energy, so those are unchecked. The main method met five of six marks on walls' structure and gap, which were set beforehand. At GaN's (10-10) wall one domain's Ga layers lie 7.5 pm along c from the other's N layers, against a measured 8 ± 1 (7% less), and the wall expands by 4.7 pm, against 0 ± 4, which is the miss (1.7% of the planes' spacing; Labat et al., doi:10.1021/acsnano.5b03857). That plane is lower than (11-20), as is seen. The gap there is unchanged within 0.4%, where luminescence suggests a fall of 0.55% (arXiv:1607.04036). That met its mark only barely, so small changes of a gap shouldn't be trusted. In GaN with 31% Sc, the steps between facing columns are 2% larger for the metals, and 15% smaller for N, than those imaged in a film that its authors modelled at that share (arXiv:2312.08645).", "frame": "The wall lies in the xy plane, with the domain A above it and B below, and a step moves it upwards, so that B grows. From the non-polar parent, A's cations are shifted against its anions towards +x, and B's towards −x, and at a 90° wall both towards +z as well. A row is a line of atoms along x.", "meanings": "The binding energy is how far the lowest of the wall's places lies below the defect deep in the domain that it prefers. It's about zero or negative for a defect that repels the wall. The highest climb is the largest rise from any place to a later one as the wall passes, where steps beyond those calculated are taken to have the clean barrier.", "binding_energy_eV": {"r²SCAN+rVV10": 0.021, "r²SCAN": 0.021, "PBEsol": 0.03, "LDA": 0.03, "HSE06": 0.02}, "energy_deep_in_B_less_that_deep_in_A_eV": {"r²SCAN+rVV10": 0.0, "r²SCAN": 0.0, "PBEsol": 0.0, "LDA": 0.0, "HSE06": 0.0}, "clean_wall's_barrier_eV": {"r²SCAN+rVV10": 3.109, "r²SCAN": 3.11, "PBEsol": 2.868, "LDA": 2.976, "HSE06": 3.071}, "barrier_of_the_step_through_the_defect_upwards_and_downwards_eV": {"r²SCAN+rVV10": [3.108, 3.025], "r²SCAN": [3.111, 3.03], "PBEsol": [2.824, 2.742], "LDA": [2.923, 2.839], "HSE06": [3.076, 3.006]}, "highest_climb_to_pass_the_defect_upwards_and_downwards_eV": {"r²SCAN+rVV10": [3.168, 3.185], "r²SCAN": [3.168, 3.184], "PBEsol": [2.927, 2.946], "LDA": [3.036, 3.056], "HSE06": [3.12, 3.136]}, "agreement": "The methods agree on the sign of the defect's binding energy to the wall, and span 33% of the largest value. The methods agree on the sign of the barrier of the step through the defect, as the mean of its two directions, less the clean wall's, and span 68% of the largest value. The methods agree on the sign of the highest climb to pass the defect, in the harder direction, less the clean wall's barrier, and span 19% of the largest value.", "as_the_wall_passes": {"states": ["defect deep in A", "wall 3.6 Å below the defect", "top of band 1", "wall 0.9 Å below the defect", "top of band 2", "wall 1.8 Å above the defect", "top of band 3", "wall 4.5 Å above the defect", "defect deep in B"], "energies_eV": {"r²SCAN+rVV10": [0.0, -0.004, 3.164, -0.021, 3.087, 0.061, 3.144, 0.001, 0.0], "r²SCAN": [0.0, -0.005, 3.164, -0.021, 3.09, 0.061, 3.144, 0.001, 0.0], "PBEsol": [0.0, -0.004, 2.915, -0.031, 2.794, 0.052, 2.897, 0.001, 0.0], "LDA": [0.0, -0.005, 3.026, -0.03, 2.893, 0.054, 3.005, 0.001, 0.0], "HSE06": [0.0, -0.003, 3.115, -0.02, 3.055, 0.049, 3.1, 0.001, 0.0]}}, "in_r²SCAN+rVV10": {"clean_wall_energy_mJ_per_m2": 257, "single_domain": {"lattice_Å": {"a": 3.104, "c": 4.973}, "change_of_polarisation_as_the_wall_passes_by_Berry_phases_µC_per_cm2": 269.7}, "deep_in_A": {"Fe in place of Al": {"distances_to_the_nearest_counter_ions_Å": [1.95, 1.95, 1.95, 1.97, 3.07], "Bader_charge": 1.53, "moment_µB": 3.88}, "furthest_move_of_a_host_atom": "N, by 0.07 Å"}, "deep_in_B": {"Fe in place of Al": {"distances_to_the_nearest_counter_ions_Å": [1.95, 1.95, 1.95, 1.97, 3.07], "Bader_charge": 1.53, "moment_µB": 3.88}, "furthest_move_of_a_host_atom": "N, by 0.07 Å"}, "at_the_lowest_of_the_wall's_places": {"Fe in place of Al": {"distances_to_the_nearest_counter_ions_Å": [1.94, 1.94, 1.95, 2.01, 3.02], "Bader_charge": 1.52, "moment_µB": 3.87}, "furthest_move_of_a_host_atom": "N, by 0.07 Å"}}, "from_the_last_filled_level_to_the_first_empty_one_on_the_k-mesh_deep_in_A_deep_in_B_and_at_the_lowest_place_eV": {"r²SCAN+rVV10": [2.32, 2.32, 2.1], "HSE06": [3.99, 3.99, 3.73], "with_the_walls_and_no_defect": {"r²SCAN+rVV10": 5.5, "HSE06": 6.26}}, "structure_in_r²SCAN+rVV10": {"about": "The atoms within 3.9 Å of the defect at the lowest of the wall's places, in Å from it.", "atoms": ["Fe 0.000 0.000 0.000", "N -0.573 -1.611 0.910", "N -0.573 1.611 0.910", "N -0.050 0.000 -1.946", "N 2.008 0.000 -0.022", "Al 1.861 -0.001 -1.894", "N -3.023 0.000 0.003", "Al -2.453 -1.559 0.869", "Al -2.453 1.558 0.869", "Al 2.535 -1.560 0.865", "Al 2.535 1.560 0.865", "Al 0.046 -1.557 2.682", "Al 0.046 1.557 2.682", "Al 0.033 3.114 0.000", "Al 0.033 -3.114 0.000", "Al -0.650 1.564 -2.758", "Al -0.650 -1.565 -2.758", "N -0.547 0.000 3.562", "N -0.066 3.104 -1.879", "N -0.066 -3.105 -1.879", "Al -3.118 -0.001 -1.878", "N 1.941 1.553 2.662", "N 1.941 -1.552 2.662", "N 1.952 3.105 -0.005", "N 1.952 -3.105 -0.005"]}, "run_times": ["r²SCAN+rVV10 relaxation of the unit cell in our DFT code, with starts or steps proposed by the learned potential PET-MAD, and its Berry phases (4 atoms): 26 s on 8 vCPUs (AMD EPYC).", "r²SCAN+rVV10 relaxations and elastic bands of a clean wall in our DFT code, with starts or steps proposed by the learned potential PET-MAD (36 atoms): 259 s on 8 vCPUs (AMD EPYC).", "r²SCAN+rVV10 single points in our DFT code, with a search for lower electronic states (36 atoms): 39 s on 8 vCPUs (AMD EPYC).", "r²SCAN+rVV10 relaxations and elastic bands of the clean wall in the defect's cell, in our DFT code, with starts or steps proposed by the learned potential PET-MAD (216 atoms): 725 s on 32 vCPUs (AMD EPYC).", "r²SCAN+rVV10 relaxations of the defect with the wall at one place, in our DFT code, with starts or steps proposed by the learned potential PET-MAD, 6 runs (216 atoms): 144 to 191 s each on 16 vCPUs (AMD EPYC).", "r²SCAN+rVV10 relaxations in our DFT code, where the defect's forms at the wall's places differed, from each other's: 8 s on 16 vCPUs (AMD EPYC).", "r²SCAN+rVV10 elastic bands of one step of the wall, in our DFT code, with starts or steps proposed by the learned potential PET-MAD, 3 runs (216 atoms): 1,153 to 1,629 s each on 16 vCPUs (AMD EPYC).", "r²SCAN+rVV10 single points in our DFT code, with a search for lower electronic states, 2 runs (216 atoms): 151 to 2,521 s each on 16 vCPUs (AMD EPYC).", "r²SCAN relaxation of the unit cell in our DFT code, with starts or steps proposed by the learned potential PET-MAD, and its Berry phases (4 atoms): 22 s on 8 vCPUs (AMD EPYC).", "r²SCAN single points in our DFT code, with a search for lower electronic states, 2 runs (216 atoms): 135 to 2,229 s each on 16 vCPUs (AMD EPYC).", "PBEsol relaxation of the unit cell in our DFT code, with starts or steps proposed by the learned potential PET-MAD, and its Berry phases (4 atoms): 20 s on 8 vCPUs (AMD EPYC).", "PBEsol single points in our DFT code, with a search for lower electronic states, 2 runs (216 atoms): 72 to 1,884 s each on 16 vCPUs (AMD EPYC).", "LDA relaxation of the unit cell in our DFT code, with starts or steps proposed by the learned potential PET-MAD, and its Berry phases (4 atoms): 17 s on 8 vCPUs (AMD EPYC).", "LDA single points in our DFT code, with a search for lower electronic states, 2 runs (216 atoms): 82 to 1,175 s each on 16 vCPUs (AMD EPYC).", "HSE06 relaxation of the unit cell in our DFT code, with starts or steps proposed by the learned potential PET-MAD (4 atoms): 19 s on 8 vCPUs (AMD EPYC).", "HSE06 single points in our DFT code, with a search for lower electronic states, 2 runs (216 atoms): 58 to 277 s each on one H200."]}